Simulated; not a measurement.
{"formula": "Zr4FeRh3", "space_group": "P4/mmm", "property": "relaxed structure and formation energy", "method": {"name": "r²SCAN", "program": "dft", "known_error": "On magnetic metals in our tests, it missed measured formation enthalpies by 0.08 eV per atom and volumes by 2% on average. Its competing phases and elements may have used any of our builds. Put on one zero, their energies agreed within 0.13 meV per atom in nine of ten, but about one magnetic run in fifty ended in another state."}, "notes": ["A learned potential took the relaxation's first steps, and DFT finished it. No distortion of lower symmetry was looked for, except any that an order of spins or orbitals brings, so the crystal may be unstable against one.", "The hull is built from a list of measured and predicted phases of these elements, in the same method. Most of those were relaxed by a learned potential and then loosely by DFT, which in a few left the potential's cell as it was.", "In our tests the cohesive energies of 22 transition metals missed by 0.4 eV per atom on average, and a compound carries its elements' errors in proportion.", "The states at the Fermi level are averaged over about 0.1 eV.", "A label such as Zr1 counts that element's sites, in the structure's order.", "The formation energy is relative to ω-Zr (lower in r²SCAN than its usual form), ferromagnetic bcc Fe and fcc Rh.", "Our list of phases has no other structure of this formula, so none was compared.", "r²SCAN puts the magnetic metals Cr, Fe and Co too low in energy beside many of their compounds, so one that has been made can seem unstable, most of all where that element is among its competing phases. In our tests, the formation energies of CoSb, Co₂P, Zr₂Co, HfCo₂, FeGe, FeSi and Cr₃Si lay about 0.1 to 0.2 eV per atom above measured ones, but those of Pt's alloys with Cr or Fe (CrPt₃, FePt, FePt₃ and Fe₃Pt) lay about as far below.", "r²SCAN can give a metal moments that are too large, or that the real one lacks, and can choose the wrong order."], "structure": {"cell": {"a": 3.267, "c": 13.052}, "sites": [["Zr", "2g", 0, 0, 0.12], ["Zr", "2g", 0, 0, 0.3737], ["Fe", "1c", 0.5, 0.5, 0], ["Rh", "1d", 0.5, 0.5, 0.5], ["Rh", "2h", 0.5, 0.5, 0.2525]], "relaxed_in": "r²SCAN", "before_relaxation": {"source": "a calculated one from the Alexandria database", "space_group": "P4/mmm", "cell": {"a": 3.28, "c": 13.052}, "sites": [["Zr", "2g", 0, 0, 0.1188], ["Zr", "2g", 0, 0, 0.3731], ["Fe", "1c", 0.5, 0.5, 0], ["Rh", "1d", 0.5, 0.5, 0.5], ["Rh", "2h", 0.5, 0.5, 0.2474]]}}, "values": {"formation_energy_eV_per_atom": -0.633, "energy_above_hull_meV_per_atom": 59, "cohesive_energy_eV_per_atom": 6.1, "band_gap_eV": 0.0, "states_at_fermi_level_per_eV_per_atom": 0.66, "unenhanced_sommerfeld_coefficient_mJ_per_K2_per_mol_of_atoms": 1.55, "density_g_per_cm3": 8.7, "volume_Å3_per_atom": 17.41, "magnetic_order": "antiferromagnetic", "kind_of_order_is_decided_in_this_method": true, "net_moment_μB_per_formula_unit": 0.0, "dimensions_of_bonding": 3, "is_polar": false, "nearest_neighbours_Å": {"Zr–Fe": 2.79, "Zr–Rh": 2.8}, "neighbours": {"Zr1": "4 Fe at 2.79 Å, 4 Rh at 2.89 Å and 6 Zr (1 at 3.13, 4 at 3.27 and 1 at 3.31 Å)", "Zr2": "8 Rh (4 at 2.80 and 4 at 2.84 Å) and 6 Zr (4 at 3.27, 1 at 3.30 and 1 at 3.31 Å)", "Fe": "8 Zr at 2.79 Å, 4 Fe at 3.27 Å and 2 Rh at 3.30 Å", "Rh1": "8 Zr at 2.84 Å and 6 Rh (2 at 3.23 and 4 at 3.27 Å)", "Rh2": "8 Zr (4 at 2.80 and 4 at 2.89 Å), 5 Rh (1 at 3.23 and 4 at 3.27 Å) and 1 Fe at 3.30 Å"}, "lowest_mixture_of_other_formulas": [{"formula": "ZrRh", "space_group": "Pnma", "share_of_atoms": 0.656, "formation_energy_eV_per_atom": -0.871, "structure_is_from": "the Materials Project"}, {"formula": "ZrFe2", "space_group": "Fd-3m", "share_of_atoms": 0.188, "formation_energy_eV_per_atom": -0.199, "structure_is_from": "the Materials Project"}, {"formula": "Zr7Rh3", "space_group": "P6_3mc", "share_of_atoms": 0.156, "formation_energy_eV_per_atom": -0.532, "structure_is_from": "Alexandria"}], "energy_above_that_mixture_meV_per_atom": 59}, "run_times": {"relaxation_and_ground_state": ["The learned potential PET-OMat, first guess at the structure, which DFT may not use (8 atoms): 7 s on 4 vCPUs (AMD EPYC).", "r²SCAN single point, 10 runs: from 6 s (8 atoms, 256 k-points, light settings) to 36 s (16 atoms, 128 k-points, spin-polarised, light settings) on 4 vCPUs, summing to 3.8 min.", "r²SCAN single point, 7 runs (spin-polarised): from 18 s (16 atoms, 128 k-points, light settings) to 49 s (32 atoms, 64 k-points, light settings) on 16 vCPUs, summing to 3.6 min.", "r²SCAN relaxation, 3 runs (spin-polarised): from 18 s (8 atoms, 256 k-points, 7 steps) to 44 s (16 atoms, 338 k-points, 4 steps) on 16 vCPUs (AMD EPYC), summing to 87 s.", "r²SCAN single point, 2 runs (8 atoms, spin-polarised, light settings): 33 s (256 k-points) and 42 s (200 k-points) on 4 vCPUs.", "r²SCAN single point with band energies (16 atoms, 338 k-points, bands at 100 k-points, spin-polarised): 50 s on 16 vCPUs (AMD EPYC).", "Together these used 1.9 vCPU-hours."]}}